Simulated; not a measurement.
{"formula": "FeIrAs4", "space_group": "P2/m", "property": "orbital make-up of the electronic states", "method": {"name": "r²SCAN, with Löwdin's projections of the states", "program": "our DFT code", "known_error": "In our tests on 61 crystals, our DFT code and VASP agreed within 0.05 eV on a centre and 1 point on a share nine times in ten, but another choice of orbitals often changes a share by 10 to 60% of itself, and typically moves a centre by 0.1 eV, or by 0.3 for an early metal's d and 0.7 for a metal's p."}, "notes": ["Our DFT code projects the states on free atoms' orbitals, made orthogonal by Löwdin's method, and our own script averages over energy, so counts and shares are approximate.", "A shell's centre is the mean energy of the middle 80% of its filled states, over all its element's atoms, and its marks are the means around their 10% and 90% points. Its count includes its share of the bonds, so a formally empty shell has one too.", "Energies are from the Fermi level, and states are counted down to −12 eV, or −17 for As 4s and As 4p. A shell may have gaps between its marks, so its centre is a mean and needn't be a level. Weight in a distant band can pull a mark far out, and the centre too.", "Densities of states are of both spins, and are converged to about 5%, except beside narrow peaks and in dips. Those at the Fermi level are averaged over about 0.1 eV, so beside a steep edge they take in its tail.", "The rest of the states lies in shells that aren't named, such as most elements' outer s, or in no orbital, as between the atoms. Most metals' empty p shells aren't projected on, so their neighbours' counts and shares take in part of that weight.", "These states are calculated without spin–orbit coupling, which would split Ir 5d.", "The remaining notes are on the crystal's structure and ground state.", "r²SCAN puts the magnetic metals Cr, Fe and Co too low in energy beside many of their compounds, so one that has been made can seem unstable, most of all where that element is among its competing phases.", "r²SCAN can give a metal moments that are too large, or that the real one lacks, and can choose the wrong order."], "caution": "The crystal's structure or ground state is in some doubt; see the notes after the results.", "structure": {"cell": {"a": 5.251, "b": 3.098, "c": 6.053, "beta": 89.97}, "sites": [["Fe", "1a", 0, 0, 0], ["Ir", "1h", 0.5, 0.5, 0.5], ["As", "2m", 0.1677, 0, 0.6434], ["As", "2n", 0.312, 0.5, 0.1244]], "relaxed_in": "r²SCAN", "starting_structure": "a calculated one, made by putting other elements into a structure from the Materials Project or the Crystallography Open Database and relaxing it with the learned potential PET-OMat"}, "values": {"filled_shells": {"Fe 3d": {"electrons_per_atom": 7.0, "centre_eV": -1.88, "lower_mark_eV": -4.2, "upper_mark_eV": -0.7}, "Ir 5d": {"electrons_per_atom": 7.9, "centre_eV": -3.59, "lower_mark_eV": -6.1, "upper_mark_eV": -1.6}, "As 4s": {"electrons_per_atom": 1.7, "centre_eV": -11.43, "lower_mark_eV": -13.7, "upper_mark_eV": -6.3}, "As 4p": {"electrons_per_atom": 3.4, "centre_eV": -4.0, "lower_mark_eV": -8.1, "upper_mark_eV": -1.4}}, "states_at_the_fermi_level_per_eV_per_atom": 0.15, "mean_states_per_eV_per_atom_in_ranges_from_the_fermi_level": {"−1.5 to 0 eV": 0.58, "−0.3 to 0 eV": 0.19, "0 to 0.3 eV": 0.16, "0 to 1.5 eV": 0.3}, "shares_at_the_fermi_level_percent": {"As 4p": 45, "Fe 3d": 25, "Ir 5d": 23, "As 4s": 4, "the rest": 3}, "states_at_the_fermi_level_per_eV_per_atom_of_its_element": {"Fe 3d": 0.22, "Ir 5d": 0.2, "As 4s": 0.009, "As 4p": 0.1}}, "ground_state": {"method": "r²SCAN", "program": "our DFT code", "energy_above_hull_meV_per_atom": 68, "magnetic_order": "antiferromagnetic", "kind_of_order_is_decided_in_this_method": false}, "notes_on_the_results": {"notes": ["Within 1.5 eV of the Fermi level the density of states, per eV and atom and averaged over about 0.1 eV, is highest (1.06) at −1.40 eV. Within 1.5 eV of the Fermi level it is lowest (0.14) at +0.10 eV.", "The remaining notes are on the crystal's structure and ground state.", "The magnetic order is undecided, since the lowest states are too close to rank with confidence."]}, "run_times": {"this_property": ["Our DFT code, r²SCAN single point with density of states (12 atoms, 275 k-points, 1,701-point k-mesh for the density of states, spin-polarised): 57 s on 16 vCPUs (AMD EPYC)."]}}